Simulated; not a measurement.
{"formula": "Ba3FeN3", "space_group": "P6_3/m", "property": "band gap and magnetic moments under pressure", "method": {"name": "r²SCAN, from cells of slightly less and more volume with the shape and atoms relaxed, at 0 K", "program": "dft", "known_error": "In our tests of r²SCAN on nine mostly stiff crystals without moments, the gap's dE/d ln V was on average 1.0 eV from the measured one and its dE/dP 7 meV per GPa, though a soft crystal's error per GPa can be many times that, and those tests say nothing of a magnet's slopes."}, "notes": ["The remaining notes are on the crystal's structure and ground state.", "r²SCAN can choose the wrong magnetic order, or give one to a crystal that really has none."], "caution": "The crystal's structure or ground state is in some doubt; see the notes after the results.", "structure": {"cell": {"a": 8.106, "c": 5.554}, "sites": [["Ba", "6h", 0.3634, 0.0836, 0.25], ["Fe", "2c", "1/3", "2/3", 0.25], ["N", "6h", 0.1293, 0.6822, 0.25]], "relaxed_in": "r²SCAN", "starting_structure": "a calculated one from the Materials Project"}, "values": {"gap_slope_with_pressure_meV_per_GPa": 73.0, "gap_slope_with_log_volume_eV": -2.43, "least_direct_gap_slope_with_log_volume_eV": -1.58, "log_moment_slope_with_log_volume": 0.15, "hydrostatic_bulk_modulus_GPa": 33.3}, "ground_state": {"method": "r²SCAN", "program": "dft", "energy_above_hull_meV_per_atom": 0, "band_gap_eV": 0.28, "magnetic_order": "antiferromagnetic"}, "notes_on_the_results": {"notes": ["With 1% less and more volume (steps of 0.01 in ln V), and the shape and atoms relaxed, in the same magnetic order, the pressure changes by +0.36 and −0.31 GPa, which is a bulk modulus of 33.3 GPa. Each 1% of volume changes a by 0.52% and c by −0.04%.", "The r²SCAN gap changes by +25 meV when squeezed and by −24 meV when stretched, so dE/d ln V is −2.43 eV and dE/dP is 73.0 meV per GPa.", "The least direct gap changes by +16 meV when squeezed and by −16 meV when stretched, so its dE/d ln V is −1.58 eV and its dE/dP is 47.5 meV per GPa.", "The integral of the spin density's size, which is 0.42 μB per atom, changes by −0.16% when squeezed and by +0.14% when stretched, so d ln m/d ln V is 0.15.", "The remaining notes are on the crystal's structure and ground state.", "Calculated moments can open a gap as narrow as this crystal's in one that is really a metal, as r²SCAN's do in TaSe₂, though a real gap may also be wider."]}, "run_times": {"this_property": ["r²SCAN relaxation in a fixed cell, 7 runs (14 atoms, 175 k-points, spin-polarised): from 16 s (1 step) to 27 s (4 steps) on 16 vCPUs (AMD EPYC), summing to 2.5 min.", "r²SCAN single point with band energies, 3 runs (14 atoms, 175 k-points, bands at 85 k-points, spin-polarised): 29 to 30 s each on 16 vCPUs (AMD EPYC), summing to 88 s.", "Together these used 64 vCPU-minutes."]}}